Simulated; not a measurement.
{"formula": "WCo3", "space_group": "P-6m2", "property": "magnetic moments under pressure", "method": {"name": "r²SCAN, from cells of slightly less and more volume with the shape and atoms relaxed, at 0 K", "program": "dft", "known_error": "In our tests of r²SCAN on three strongly magnetic metals, the net moment's fall with pressure was within 12% of the measured one in two of them, but three times too small in YFe₂, and in 29 crystals whose d ln m/d ln V was 1 or more, another meta-GGA found no magnetic order in half, and typically differed by a factor of two in the rest."}, "notes": ["The values leave out spin–orbit coupling.", "The remaining notes are on the crystal's structure and ground state.", "r²SCAN can give a metal moments that are too large, or that the real one lacks, and can choose the wrong order."], "caution": "Some of these results are doubtful; see the notes after them.", "values": {"log_moment_slope_with_log_volume": 0.9, "hydrostatic_bulk_modulus_GPa": 223}, "structure": {"cell": {"a": 2.624, "c": 8.227}, "sites": [["W", "1a", 0, 0, 0], ["Co", "1b", 0, 0, 0.5], ["Co", "2h", "1/3", "2/3", 0.2674]], "relaxed_in": "r²SCAN", "starting_structure": "an ordered model of a disordered alloy, made by putting other elements into a structure from the Materials Project or the Crystallography Open Database and relaxing it with the learned potential PET-OMat"}, "ground_state": {"method": "r²SCAN", "program": "dft", "energy_above_hull_meV_per_atom": 305, "magnetic_order": "antiferromagnetic"}, "notes_on_the_results": {"notes": ["With 2% less and more volume (steps of 0.02 in ln V), and the shape and atoms relaxed, in the same magnetic order, the pressure changes by +4.70 and −4.24 GPa, which is a bulk modulus of 223 GPa. Each 1% of volume changes a by 0.32% and c by 0.36%.", "The integral of the spin density's size, which is 1.51 μB per atom, changes by −1.75% when squeezed and by +1.84% when stretched, so d ln m/d ln V is 0.90.", "In this method a strain lowers the structure's energy, so it is mechanically unstable, and these results are for it with its symmetry kept.", "The remaining notes are on the crystal's structure and ground state.", "Another structure of this formula, a measured one (COD 1524836) in space group P6_3/mmc, lies 217 meV per atom below the crystal."]}, "run_times": {"this_property": ["r²SCAN relaxation in a fixed cell, 5 runs (8 atoms, 1,083 k-points, spin-polarised): from 11 s (1 step) to 35 s (3 steps) on 16 vCPUs, summing to 1.9 min."]}}